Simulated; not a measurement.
{"formula": "C11H15NO2", "space_group": "P2_1", "property": "Bader charges", "method": {"name": "r²SCAN+rVV10, with Bader's analysis of the density", "program": "our DFT code", "known_error": "In our tests on over 100 crystals, our DFT code's and VASP's mean charges of an element differed by 0.01 e in the median, and by about 0.3 e at most, in perchlorates, where our DFT code's match a calculation with all the electrons."}, "notes": ["Sites are numbered by element in the order of the structure's list, and are given only where an element's atoms differ by 0.05 e or more.", "A Bader charge is not an oxidation state: in a salt it's usually smaller, and in an alloy it also counts how the atoms share the space.", "Our own script averages the atoms' charges, and gives any maximum of the density on a bond between two like atoms of a non-metal or metalloid to those atoms.", "The remaining notes are on the crystal's structure and ground state.", "In a crystal of molecules, the gap in r²SCAN+rVV10 was typically 35 to 45% narrower than by G₀W₀ in our tests."], "values": {"mean_charges_e": {"C": 0.16, "H": 0.12, "O": -1.19, "N": -1.1}, "charges_of_unlike_sites_e": {"C1": 0.55, "C2": 0.35, "C3": 0.31, "C4": 0.53, "C5": -0.06, "C6": -0.04, "C7": 0.3, "C8": -0.05, "C9": -0.05, "C10": -0.05, "C11": -0.05, "H1": 0.04, "H2": 0.01, "H3": 0.05, "H4": 0.03, "H5": -0.01, "H6": 0.61, "H7": 0.04, "H8": 0.07, "H9": 0.0, "H10": 0.09, "H11": 0.04, "H12": 0.05, "H13": 0.03, "H14": 0.07, "H15": 0.61}, "mean_basin_volumes_Å3": {"C": 9.3, "H": 5.9, "O": 15.8, "N": 9.4}}, "structure": {"cell": {"a": 5.877, "b": 8.014, "c": 10.04, "beta": 97.16}, "sites": [["C", "2a", 0.031, -0.0071, 0.4388], ["C", "2a", 0.0574, 0.8484, 0.7912], ["C", "2a", 0.1151, 0.1326, 0.3553], ["C", "2a", 0.2155, 0.4566, 0.6285], ["C", "2a", 0.2194, 0.0922, 0.9249], ["C", "2a", 0.2394, 0.9803, 0.8199], ["C", "2a", 0.2576, 0.5906, 0.7379], ["C", "2a", 0.378, 0.2194, 0.9545], ["C", "2a", 0.4206, 0, 0.7444], ["C", "2a", 0.4213, 0.6287, 0.2273], ["C", "2a", 0.4409, 0.7376, 0.1218], ["H", "2a", 0.0169, 0.0383, 0.5406], ["H", "2a", 0.0318, 0.7858, 0.8863], ["H", "2a", 0.1049, 0.4105, 0.2438], ["H", "2a", 0.0765, 0.0785, 0.9831], ["H", "2a", 0.1888, 0.0773, 0.2692], ["H", "2a", 0.1689, 0.7986, 0.5314], ["H", "2a", 0.2226, 0.3313, 0.6722], ["H", "2a", 0.2425, 0.2141, 0.4106], ["H", "2a", 0.2161, 0.5416, 0.8347], ["H", "2a", 0.2868, 0.6464, 0.2906], ["H", "2a", 0.3188, 0.8384, 0.1003], ["H", "2a", 0.361, 0.3054, 0.0362], ["H", "2a", 0.4343, 0.6351, 0.7523], ["H", "2a", 0.4393, 0.9167, 0.6617], ["H", "2a", 0.5153, 0.4216, 0.56], ["O", "2a", 0.1816, 0.8546, 0.4441], ["O", "2a", 0.3658, 0.4707, 0.5289], ["N", "2a", 0.0958, 0.7244, 0.6905]], "relaxed_in": "r²SCAN+rVV10", "starting_structure": "a measured one from the Crystallography Open Database"}, "ground_state": {"method": "r²SCAN+rVV10", "program": "our DFT code", "energy_above_hull_meV_per_atom": 166, "magnetic_order": "none"}, "notes_on_the_results": {"notes": ["The remaining notes are on the crystal's structure and ground state.", "Its volume ends 7% smaller than in the measured structure from which it began. The calculation leaves out thermal and zero-point expansion."]}, "run_times": {"this_property": ["Our DFT code, r²SCAN+rVV10 single point with Bader charges (58 atoms, 90 k-points): 17 s on 16 vCPUs (AMD EPYC)."]}}